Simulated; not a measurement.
{"formula": "Y3NiIn3Ge2", "space_group": "P-62m", "property": "relaxed structure and formation energy", "method": {"name": "r²SCAN", "program": "dft", "known_error": "On magnetic metals in our tests, it missed measured formation enthalpies by 0.08 eV per atom and volumes by 2% on average. Its competing phases and elements may have used any of our builds. Put on one zero, their energies agreed within 0.13 meV per atom in nine of ten, but about one magnetic run in fifty ended in another state."}, "notes": ["A learned potential took the relaxation's first steps, and DFT finished it. No distortion of lower symmetry was looked for, except any that an order of spins or orbitals brings, so the crystal may be unstable against one.", "The hull is built from a list of measured and predicted phases of these elements, in the same method. Most of those were relaxed by a learned potential and then loosely by DFT, which in a few left the potential's cell as it was.", "In our tests the cohesive energies of 22 transition metals missed by 0.4 eV per atom on average, and a compound carries its elements' errors in proportion.", "The states at the Fermi level are averaged over about 0.1 eV.", "Our list of phases has no other structure of this formula, so none was compared."], "caution": "Some of these results are doubtful; see the notes after them.", "values": {"formation_energy_eV_per_atom": -0.709, "energy_above_hull_meV_per_atom": 31, "cohesive_energy_eV_per_atom": 4.26, "band_gap_eV": 0.0, "states_at_fermi_level_per_eV_per_atom": 0.49, "unenhanced_sommerfeld_coefficient_mJ_per_K2_per_mol_of_atoms": 1.15, "density_g_per_cm3": 6.96, "volume_Å3_per_atom": 21.61, "magnetic_order": "antiferromagnetic", "kind_of_order_is_decided_in_this_method": false, "net_moment_μB_per_formula_unit": 0.0, "dimensions_of_bonding": 3, "is_polar": false, "nearest_neighbours_Å": {"Ni–In": 2.73, "In–Ge": 2.84, "Y–Ni": 2.93}, "neighbours": {"Y": "1 Ni at 2.93 Å, 4 Ge at 3.07 Å and 6 In (4 at 3.31 and 2 at 3.37 Å)", "Ni": "6 In at 2.73 Å and 3 Y at 2.93 Å", "In": "2 Ni at 2.73 Å, 2 Ge at 2.84 Å, 2 In at 3.01 Å and 6 Y (4 at 3.31 and 2 at 3.37 Å)", "Ge": "3 In at 2.84 Å and 6 Y at 3.07 Å"}, "shortest_distances_of_other_pairs_Å": {"Y–Y": 3.85}, "lowest_mixture_of_other_formulas": [{"formula": "Y4Ni2InGe4", "space_group": "C2/m", "share_of_atoms": 0.611, "formation_energy_eV_per_atom": -0.857, "structure_is_by_analogy": true}, {"formula": "YIn3", "space_group": "Pm-3m", "share_of_atoms": 0.278, "formation_energy_eV_per_atom": -0.528, "structure_is_from": "the Materials Project"}, {"formula": "Y3In5", "space_group": "Pnma", "share_of_atoms": 0.111, "formation_energy_eV_per_atom": -0.621, "structure_is_from": "the Materials Project"}], "energy_above_that_mixture_meV_per_atom": 31}, "structure": {"cell": {"a": 7.295, "c": 4.221}, "sites": [["Y", "3f", 0.4018, 0, 0], ["Ni", "1a", 0, 0, 0], ["In", "3g", 0.7621, 0, 0.5], ["Ge", "2d", "1/3", "2/3", 0.5]], "relaxed_in": "r²SCAN", "before_relaxation": {"source": "a calculated one from the Alexandria database", "space_group": "P-62m", "cell": {"a": 7.35, "c": 4.24}, "sites": [["Y", "3f", 0.4024, 0, 0], ["Ni", "1a", 0, 0, 0], ["In", "3g", 0.761, 0, 0.5], ["Ge", "2d", "1/3", "2/3", 0.5]]}}, "notes_on_the_results": {"notes": ["The formation energy is relative to hcp Y (ferromagnetic in r²SCAN, unlike the real metal; the moments lower that metal by about 40 meV per Y atom), ferromagnetic fcc Ni, tetragonal In and diamond Ge.", "The magnetic order is undecided, since the lowest states are too close to rank with confidence. Only some starts reach its moments, and DFT often gives such a metal moments that the real one lacks, so this one's may not be real."]}, "run_times": {"relaxation_and_ground_state": ["The learned potential PET-OMat, first guess at the structure, which DFT may not use (9 atoms): 20 s on 4 vCPUs (AMD EPYC).", "r²SCAN single point, 10 runs (9 atoms): from 10 s (225 k-points, light settings) to 33 s (225 k-points, spin-polarised, light settings) on 4 vCPUs (AMD EPYC), summing to 3.3 min.", "r²SCAN single point, 4 runs (18 atoms, spin-polarised): from 15 s (5×5×5 k-mesh, light settings) to 52 s (288 k-points) on 16 vCPUs (AMD EPYC), summing to 2.3 min.", "r²SCAN relaxation (9 atoms, 225 k-points, 5 steps): 18 s on 4 vCPUs (AMD EPYC).", "r²SCAN single point with band energies (18 atoms, 288 k-points, bands at 130 k-points, spin-polarised): 1.7 min on 16 vCPUs (AMD EPYC).", "Together these used 81 vCPU-minutes."]}}